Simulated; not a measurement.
{"formula": "La3AsO6", "space_group": "Cmc2_1", "property": "phonon spectrum", "method": {"name": "harmonic phonons by finite displacements in r²SCAN", "program": "Our DFT code for the forces and phonopy 4.13 for the interpolation, with our own scripts for the force constants and sums", "known_error": "In our tests of r²SCAN, 11 of 136 crystals with a measured structure had an imaginary mode, and in 7 crystals whose lowest mode was at 20i to 73i cm⁻¹, VASP's lay within 9 cm⁻¹ of it."}, "notes": ["The force constants are from frozen waves at 6 distinct wavevectors, on a superlattice that is at least 12 Å across.", "The LO–TO splitting is from Born charges and ε∞ found by perturbation theory in our DFT code with r²SCAN.", "The optical frequencies at Γ are without the shift of the longitudinal modes.", "The zone's boundary is listed only where a wave doubles the cell.", "The dispersion's lines are in the reciprocal axes of the conventional cell, and run from Γ up to the wave that doubles the primitive cell. A point with * is interpolated, which is least sure for the lowest branches, and can make a real mode imaginary. At ζ = 0 the longitudinal modes have their shift for that direction.", "A negative frequency is an imaginary one.", "Wavevectors q are in the reciprocal axes of the conventional cell. After ≡ comes the shortest equivalent one.", "The remaining notes are on the crystal's structure and ground state.", "The gap in r²SCAN is typically 20 to 30% too narrow, by our tests."], "caution": "Some of these results are doubtful; see the notes after them.", "structure": {"cell": {"a": 9.345, "b": 11.714, "c": 6.206}, "sites": [["La", "4a", 0, 0.0998, 0], ["La", "8b", 0.197, 0.3913, 0.0396], ["As", "4a", 0, 0.3267, 0.5965], ["O", "4a", 0, 0.2814, 0.1247], ["O", "4a", 0, 0.4549, 0.7615], ["O", "8b", 0.1455, 0.2498, 0.7169], ["O", "8b", 0.1626, 0.0107, 0.2707]], "relaxed_in": "r²SCAN", "starting_structure": "a calculated one from the Alexandria database"}, "values": {"has_imaginary_modes": true, "most_imaginary_frequency_cm-1": -61, "most_imaginary_at": "q = (1, 0, 0) ≡ (0, 1, 0)", "highest_frequency_cm-1": 701, "optical_frequencies_at_gamma_cm-1": [-43, 65, 80, 82, 88, 93, 99, 103, 105, 115, 121, 121, 126, 137, 142, 144, 150, 165, 176, 192, 208, 210, 212, 223, 226, 229, 238, 254, 258, 279, 284, 291, 295, 302, 307, 311, 312, 313, 337, 342, 347, 350, 352, 377, 410, 439, 452, 477, 485, 503, 505, 551, 562, 567, 611, 668, 684], "highest_longitudinal_frequency_at_gamma_cm-1": 699, "frequencies_at_zone_boundary_cm-1": {"q = (1, 0, 0) ≡ (0, 1, 0)": [-61, 32, 44, 75, 76, 76, 85, 89, 95, 101, 101, 111, 120, 123, 130, 136, 149, 149, 150, 152, 168, 174, 174, 181, 181, 188, 217, 241, 242, 251, 255, 270, 289, 292, 294, 296, 299, 308, 310, 327, 330, 340, 342, 346, 360, 372, 404, 410, 438, 456, 464, 480, 516, 525, 568, 578, 595, 623, 678, 701], "q = (1/2, 1/2, 0)": [-34, 20, 54, 56, 66, 73, 74, 94, 99, 109, 109, 111, 118, 121, 127, 131, 134, 135, 142, 158, 162, 175, 182, 186, 199, 213, 229, 233, 241, 250, 262, 272, 279, 286, 287, 297, 300, 312, 312, 315, 334, 344, 345, 350, 354, 375, 406, 407, 447, 447, 464, 491, 511, 521, 563, 566, 618, 623, 682, 685], "q = (0, 0, 1/2)": [34, 34, 52, 52, 70, 70, 87, 87, 96, 96, 108, 108, 116, 116, 121, 121, 140, 140, 151, 151, 176, 176, 196, 196, 211, 211, 227, 227, 235, 235, 274, 274, 285, 285, 296, 296, 306, 306, 311, 311, 338, 338, 351, 351, 363, 363, 404, 404, 463, 463, 487, 487, 508, 508, 562, 562, 589, 589, 682, 682], "q = (1, 0, 1/2)": [36, 36, 80, 80, 84, 84, 91, 91, 96, 96, 99, 99, 111, 111, 140, 140, 155, 155, 155, 155, 167, 167, 169, 169, 190, 190, 231, 231, 249, 249, 281, 281, 292, 292, 299, 299, 318, 318, 319, 319, 332, 332, 352, 352, 357, 357, 393, 393, 460, 460, 463, 463, 513, 513, 575, 575, 594, 594, 688, 688], "q = (1/2, 1/2, 1/2)": [52, 52, 59, 59, 82, 82, 85, 85, 100, 100, 105, 105, 116, 116, 131, 131, 141, 141, 158, 158, 168, 168, 177, 177, 207, 207, 232, 232, 253, 253, 273, 273, 285, 285, 300, 300, 308, 308, 317, 317, 344, 344, 346, 346, 358, 358, 392, 392, 462, 462, 480, 480, 515, 515, 555, 555, 602, 602, 684, 684]}, "dispersion_cm-1": {"(ζ, 0, 0)": {"ζ = 0": [-43, 0, 0, 0, 65, 80, 82, 88, 93, 99, 103, 105, 115, 121, 121, 126, 137, 144, 149, 150, 165, 176, 192, 208, 210, 212, 226, 229, 238, 254, 258, 273, 279, 284, 291, 299, 302, 307, 311, 313, 336, 337, 342, 350, 352, 377, 410, 424, 439, 452, 485, 493, 503, 505, 551, 562, 611, 648, 668, 684], "ζ = 1/2*": [-38, 26, 40, 59, 73, 76, 78, 93, 95, 105, 105, 114, 115, 120, 123, 130, 133, 136, 151, 162, 165, 169, 181, 186, 193, 215, 230, 238, 241, 249, 261, 268, 273, 289, 290, 290, 301, 310, 313, 328, 340, 342, 347, 349, 356, 375, 400, 413, 443, 450, 472, 493, 504, 513, 554, 579, 602, 635, 681, 685], "ζ = 1": [-61, 32, 44, 75, 76, 76, 85, 89, 95, 101, 101, 111, 120, 123, 130, 136, 149, 149, 150, 152, 168, 174, 174, 181, 181, 188, 217, 241, 242, 251, 255, 270, 289, 292, 294, 296, 299, 308, 310, 327, 330, 340, 342, 346, 360, 372, 404, 410, 438, 456, 464, 480, 516, 525, 568, 578, 595, 623, 678, 701]}, "(0, ζ, 0)": {"ζ = 0": [-43, 0, 0, 0, 65, 80, 82, 88, 93, 99, 103, 110, 115, 121, 121, 128, 137, 142, 144, 154, 165, 176, 192, 209, 210, 212, 223, 226, 229, 254, 258, 268, 279, 291, 295, 298, 302, 307, 311, 312, 321, 342, 342, 347, 352, 377, 410, 433, 439, 452, 477, 486, 503, 514, 562, 567, 611, 628, 668, 699], "ζ = 1/2*": [-56, 29, 30, 65, 69, 76, 83, 83, 96, 100, 110, 111, 111, 115, 127, 134, 137, 144, 151, 152, 165, 167, 186, 195, 195, 208, 220, 232, 234, 253, 260, 263, 286, 289, 290, 297, 301, 308, 309, 324, 329, 340, 341, 348, 353, 376, 406, 421, 443, 447, 473, 479, 507, 530, 564, 569, 614, 618, 674, 700], "ζ = 1": [-61, 32, 44, 75, 76, 76, 85, 89, 95, 101, 101, 111, 120, 123, 130, 136, 149, 149, 150, 152, 168, 174, 174, 181, 181, 188, 217, 241, 242, 251, 255, 270, 289, 292, 294, 296, 299, 308, 310, 327, 330, 340, 342, 346, 360, 372, 404, 410, 438, 456, 464, 480, 516, 525, 568, 578, 595, 623, 678, 701]}, "(0, 0, ζ)": {"ζ = 0": [-43, 0, 0, 0, 65, 80, 82, 88, 93, 100, 103, 105, 115, 121, 126, 127, 137, 142, 144, 150, 171, 176, 192, 208, 212, 216, 223, 226, 229, 238, 258, 273, 279, 284, 291, 295, 302, 311, 312, 313, 324, 337, 347, 350, 352, 377, 410, 422, 452, 477, 485, 495, 505, 509, 551, 567, 576, 611, 682, 684], "ζ = 1/4*": [-19, 12, 27, 62, 72, 79, 80, 82, 93, 93, 103, 107, 113, 119, 123, 125, 131, 146, 147, 152, 174, 183, 195, 203, 207, 214, 224, 229, 230, 236, 264, 278, 278, 285, 296, 296, 300, 310, 311, 313, 327, 342, 349, 351, 354, 373, 407, 413, 455, 473, 485, 492, 506, 509, 554, 571, 574, 605, 682, 683], "ζ = 1/2": [34, 34, 52, 52, 70, 70, 87, 87, 96, 96, 108, 108, 116, 116, 121, 121, 140, 140, 151, 151, 176, 176, 196, 196, 211, 211, 227, 227, 235, 235, 274, 274, 285, 285, 296, 296, 306, 306, 311, 311, 338, 338, 351, 351, 363, 363, 404, 404, 463, 463, 487, 487, 508, 508, 562, 562, 589, 589, 682, 682]}}, "density_of_states": {"bin_width_cm-1": 40, "percent_of_modes": [2, 7, 13, 11, 8, 6, 6, 12, 9, 3, 2, 5, 4, 2, 3, 2, 1, 3], "percent_imaginary": 0.9}, "mean_frequency_cm-1": null, "zero_point_energy_meV_per_atom": null, "vibrational_entropy_J_per_K_mol_atoms": null, "isochoric_heat_capacity_J_per_K_mol_atoms": null}, "ground_state": {"method": "r²SCAN", "program": "our DFT code", "energy_above_hull_meV_per_atom": 43, "magnetic_order": "none"}, "notes_on_the_results": {"notes": ["There are imaginary modes at 3 of the 6 wavevectors that were calculated. The lowest calculated mode is 61i cm⁻¹ at the zone-boundary point q = (1, 0, 0) ≡ (0, 1, 0). It has 42% of its kinetic energy on La, 35% on As and 24% on O. So the crystal would distort at 0 K, unless zero-point motion prevents it. Heat can make such a structure stable, which harmonic phonons can't show.", "The sums over the modes don't count as values, since they need every mode to be real. With every imaginary mode, which is 0.9% of all, taken as a real one of the same size, the sums over the zone give a mean frequency of 275 cm⁻¹, a zero-point energy of 51.2 meV per atom, and at 298 K an entropy of 25.9 and a heat capacity of 20.9 J/(K·mol of atoms). The lowest gap in the spectrum runs from 377 to 388 cm⁻¹."]}, "run_times": {"this_property": ["Our DFT code, r²SCAN single point, 35 runs (20 atoms, 32 k-points): 16 to 31 s each on 4 vCPUs (AMD EPYC), summing to 14 min.", "Our DFT code, r²SCAN single point, 111 runs (40 atoms, 16 k-points): 11 to 27 s each on 16 vCPUs (AMD EPYC), summing to 32 min.", "Our DFT code, r²SCAN DFPT permittivity and Born charges with their ground state (20 atoms, 32 k-points, further k-points of its own for the field's response): 20 s on 16 vCPUs (AMD EPYC).", "phonopy, phonon spectrum and thermal properties from given force constants (20 atoms): 5 s on 4 vCPUs (Intel Xeon).", "phonopy, phonon density of states from given force constants (20 atoms): 2 s on 4 vCPUs (Intel Xeon).", "phonopy, phonon dispersion from given force constants (20 atoms): 2 s on 4 vCPUs (AMD EPYC).", "Together these used 9.6 vCPU-hours."]}}